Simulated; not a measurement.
{"material": "amorphous B₀.₉Ti₀.₁O₁.₅₅ on monolayer MoS₂", "family": "amorphous insulators on monolayer channels", "design": {"channel": "MoS2", "host": "B", "guest": "Ti", "share": 0.1, "nitrogen": 0}, "what": "one periodic stack of amorphous B₀.₉Ti₀.₁O₁.₅₅ and monolayer MoS₂, with two interfaces", "formula": "Mo12Ti5B50H8O89S24", "method": "A stack is periodic, with one perfect trigonal prismatic sheet of 12 formula units between the two faces of a film of the insulator. The film was melted and quenched alone by the learned potential PET-MAD, with every mass set to 25 u, and four hydrogens on each face, which extra anions balance (two H₂O in an oxide). Restraints kept it within 21 Å, the anions apart, and each hydrogen on an anion near its face. That potential, with D3's dispersion, laid the sheet on the film and set the stack's height. Then r²SCAN+rVV10 relaxed its atoms for up to about eight steps at Γ, and r²SCAN at one other k-point lined up the sheet and the film's middle by the potentials at their atoms. The insulator's edges are medians over 6 cells of the glass alone, which PET-MAD quenched and r²SCAN relaxed. They are from PBE0 with 1/ε∞ of exact exchange, in one snapshot of PET-MAD's zero-point and 300 K vibrations. The sheet is cut from the 2H crystal, as r²SCAN+rVV10 relaxes that. Its edges are the free sheet's in HSE06, each moved as spin–orbit coupling moves r²SCAN's. The code is our DFT code, but for the crystal, the spin–orbit shifts and the glass's ε∞, which are VASP's.", "check_against_measurements": {"summary": "This method failed its check, against 20 barriers for holes by photoemission on MoS₂ and WS₂ of one or more layers. A change of insulator was 1.31 eV off (root mean square), where 0.5 was allowed and predicting no change gives 1.28. The values were 1.0 eV off, and the worst, one each of TiO₂ and ZnO, 2.5 eV. Three changes of channel on silica were 0.95 eV off, against 0.57. Six conduction edges by internal photoemission were from 0.4 eV too low to 1.4 eV too high. These figures are from before hydrogen was tethered to the anions in the melt. The channel's gap, which the barrier for electrons subtracts, is unchecked, as are the density, the permittivity and the bonds.", "properties": {}}, "caveats": ["The barriers rest on the dipoles of the film's faces, which the potential and the assumed amount of hydrogen set, and the standard errors leave that out. The potential feels no long-range field, and nothing keeps a film unpolarised. So a stack's barriers are for the film's middle, between faces whose own can differ by 2 eV. An insulator that is grown on a sheet may meet it quite differently, and its screening of the sheet's gap isn't included.", "A stack has a gap if r²SCAN gives it over 0.3 eV at its one k-point. The others are averaged in, and the mean is unsound if they are the majority.", "By our own rule, a cell is partly crystallised if its cations' strongest Bragg peak is over half a perfect crystal's. Glassy ones have 0.15 to 0.4 of it, and some lie between.", "The hybrid's gaps of these glasses can miss those of real films by about 2 eV either way. Silica's is 9.9 eV against a measured 8.9 (Afanas'ev and Stesmans, 2000).", "The quick quench leaves defects in some films, such as molecules of water, or silicon with under four anions."], "this_stack": {"electron_barrier_ev": 2.696, "hole_barrier_ev": 3.884, "r2scan_gap_at_one_k_point_ev": 2.14}, "mean_of_all_stacks": {"electron_barrier_ev": 2.406, "hole_barrier_ev": 4.178, "percent_with_a_gap": 93.75}, "partly_crystallised": false, "strongest_bragg_peak_of_the_cations": 0.136, "closest_pair_across_without_hydrogen": {"atoms": "S–O", "angstrom": 3.18}, "hydrogens_on_no_anion": 0, "oxygens_with_two_or_more_hydrogens": 1, "quench_ps": 13.8, "structure_from_learned_potential": {"lattice_angstrom": [[11.0, 0.0, 0.0], [-5.5, 9.526, 0.0], [0.0, 0.0, 27.362]], "sites_fractional": [["Mo", 0.1657, 0.6609, 0.0615], ["S", 0.8317, 0.3264, 0.0041], ["S", 0.8315, 0.3274, 0.1177], ["Mo", 0.3319, 0.9934, 0.0612], ["S", 0.9998, 0.661, 0.0046], ["S", 0.998, 0.6597, 0.1179], ["Mo", 0.1638, 0.1594, 0.0613], ["S", 0.8317, 0.8275, 0.0044], ["S", 0.8308, 0.8264, 0.1181], ["Mo", 0.3317, 0.4944, 0.0614], ["S", 0.9967, 0.158, 0.005], ["S", 0.9977, 0.1604, 0.1183], ["Mo", 0.4982, 0.8275, 0.0615], ["S", 0.1653, 0.4944, 0.0047], ["S", 0.1646, 0.4939, 0.1183], ["Mo", 0.4986, 0.3272, 0.0609], ["S", 0.165, 0.9936, 0.0044], ["S", 0.1654, 0.9939, 0.118], ["Mo", 0.6649, 0.6608, 0.0609], ["S", 0.3307, 0.327, 0.0044], ["S", 0.3312, 0.3267, 0.1179], ["Mo", 0.8309, 0.9931, 0.0617], ["S", 0.4981, 0.6612, 0.0044], ["S", 0.4988, 0.6612, 0.118], ["Mo", 0.6648, 0.16, 0.0611], ["S", 0.3321, 0.8273, 0.0046], ["S", 0.3316, 0.8277, 0.1183], ["Mo", 0.8318, 0.4935, 0.0607], ["S", 0.4982, 0.1599, 0.0042], ["S", 0.4984, 0.1608, 0.1176], ["Mo", 0.9981, 0.8268, 0.0613], ["S", 0.665, 0.4942, 0.004], ["S", 0.6659, 0.4953, 0.1173], ["Mo", 0.9979, 0.3263, 0.0612], ["S", 0.665, 0.9933, 0.0047], ["S", 0.6646, 0.9944, 0.1183], ["B", 0.076, 0.6497, 0.7227], ["O", 0.0099, 0.9935, 0.8155], ["B", 0.1046, 0.872, 0.2541], ["B", 0.8407, 0.3203, 0.2654], ["O", 0.132, 0.3491, 0.4539], ["B", 0.2233, 0.9033, 0.8339], ["O", 0.1417, 0.7181, 0.4661], ["O", 0.9169, 0.7431, 0.8188], ["B", 0.0326, 0.886, 0.5802], ["B", 0.931, 0.1968, 0.5576], ["O", 0.0058, 0.9702, 0.4838], ["O", 0.133, 0.8963, 0.5458], ["O", 0.4449, 0.1274, 0.5662], ["O", 0.9807, 0.5192, 0.7065], ["O", 0.8761, 0.0756, 0.2974], ["O", 0.3092, 0.1404, 0.7135], ["B", 0.8984, 0.0007, 0.3327], ["O", 0.5551, 0.4307, 0.584], ["O", 0.0546, 0.4303, 0.3847], ["B", 0.5481, 0.5439, 0.5673], ["O", 0.2455, 0.5938, 0.5859], ["O", 0.1264, 0.7935, 0.8617], ["O", 0.061, 0.1742, 0.2367], ["B", 0.3836, 0.6272, 0.5817], ["O", 0.91, 0.2608, 0.2441], ["O", 0.1244, 0.6297, 0.3391], ["O", 0.8469, 0.13, 0.7724], ["O", 0.4208, 0.0697, 0.3956], ["Ti", 0.5707, 0.2816, 0.5992], ["B", 0.9144, 0.8585, 0.8022], ["O", 0.5716, 0.3513, 0.2173], ["O", 0.0392, 0.8504, 0.6277], ["O", 0.5145, 0.2056, 0.4672], ["O", 0.3624, 0.7245, 0.4837], ["O", 0.578, 0.7204, 0.7427], ["B", 0.4397, 0.6801, 0.7462], ["B", 0.3556, 0.0112, 0.3528], ["B", 0.7867, 0.3617, 0.355], ["O", 0.4159, 0.5092, 0.4024], ["O", 0.2959, 0.8705, 0.3459], ["O", 0.3566, 0.4722, 0.8197], ["B", 0.7796, 0.0904, 0.7282], ["O", 0.1622, 0.1883, 0.8633], ["B", 0.9821, 0.3967, 0.7037], ["O", 0.2379, 0.0336, 0.8379], ["O", 0.3404, 0.5404, 0.7395], ["B", 0.0808, 0.2513, 0.8633], ["B", 0.3665, 0.5251, 0.2365], ["O", 0.0234, 0.0027, 0.3376], ["B", 0.8533, 0.3764, 0.551], ["B", 0.3098, 0.1167, 0.2756], ["O", 0.4251, 0.0154, 0.7009], ["O", 0.6314, 0.7112, 0.8274], ["O", 0.2736, 0.3018, 0.7577], ["O", 0.0269, 0.3509, 0.7425], ["Ti", 0.4555, 0.6703, 0.4354], ["O", 0.5915, 0.5362, 0.3469], ["O", 0.1097, 0.7808, 0.2856], ["O", 0.7691, 0.4755, 0.3561], ["O", 0.4479, 0.4753, 0.2234], ["O", 0.0596, 0.2954, 0.9072], ["B", 0.7915, 0.1806, 0.4004], ["B", 0.0396, 0.334, 0.4191], ["O", 0.5464, 0.0803, 0.2374], ["B", 0.676, 0.7453, 0.5139], ["B", 0.3206, 0.4384, 0.7717], ["O", 0.2196, 0.1445, 0.5953], ["O", 0.3245, 0.8167, 0.6239], ["B", 0.6806, 0.9262, 0.3824], ["Ti", 0.0581, 0.826, 0.4679], ["B", 0.221, 0.2095, 0.6318], ["O", 0.5599, 0.9419, 0.6531], ["O", 0.4038, 0.7796, 0.7549], ["B", 0.6899, 0.5102, 0.3275], ["O", 0.9918, 0.8193, 0.2235], ["O", 0.2942, 0.0021, 0.4714], ["B", 0.5794, 0.3444, 0.4522], ["O", 0.685, 0.0517, 0.3899], ["B", 0.9698, 0.2516, 0.7783], ["B", 0.4557, 0.356, 0.2337], ["O", 0.9345, 0.9178, 0.569], ["B", 0.2725, 0.24, 0.7154], ["O", 0.7956, 0.3882, 0.2347], ["O", 0.8881, 0.4969, 0.5259], ["O", 0.5599, 0.8092, 0.3935], ["B", 0.6715, 0.7552, 0.7807], ["O", 0.1549, 0.6711, 0.7637], ["O", 0.8154, 0.3075, 0.3145], ["B", 0.459, 0.8408, 0.6243], ["O", 0.0625, 0.8776, 0.4026], ["O", 0.0917, 0.7614, 0.6961], ["B", 0.6942, 0.4215, 0.2437], ["O", 0.931, 0.3136, 0.5416], ["O", 0.9192, 0.2015, 0.416], ["O", 0.884, 0.6753, 0.4796], ["B", 0.25, 0.6983, 0.4568], ["O", 0.5821, 0.6762, 0.4771], ["Ti", 0.1109, 0.174, 0.4692], ["O", 0.2563, 0.6416, 0.4106], ["B", 0.0714, 0.7575, 0.6464], ["O", 0.2646, 0.2178, 0.5045], ["B", 0.8982, 0.1895, 0.6502], ["O", 0.5144, 0.2398, 0.6636], ["Ti", 0.2871, 0.0796, 0.5325], ["B", 0.2876, 0.7781, 0.7741], ["B", 0.5427, 0.0041, 0.6934], ["O", 0.7442, 0.3165, 0.5834], ["B", 0.1473, 0.569, 0.378], ["O", 0.8483, 0.0915, 0.6865], ["B", 0.8179, 0.538, 0.4948], ["O", 0.6848, 0.4429, 0.4801], ["O", 0.9099, 0.1488, 0.6045], ["O", 0.9587, 0.122, 0.5233], ["O", 0.299, 0.5818, 0.247], ["O", 0.4907, 0.7543, 0.5986], ["B", 0.2164, 0.6889, 0.6071], ["O", 0.0847, 0.6617, 0.6169], ["O", 0.224, 0.2735, 0.672], ["O", 0.644, 0.0604, 0.7283], ["O", 0.8107, 0.8407, 0.7707], ["O", 0.9045, 0.6088, 0.8868], ["B", 0.1356, 0.0689, 0.8389], ["O", 0.5257, 0.3737, 0.4126], ["O", 0.3129, 0.8862, 0.8043], ["B", 0.4189, 0.1329, 0.692], ["B", 0.4081, 0.0913, 0.4431], ["O", 0.1429, 0.123, 0.4087], ["B", 0.0747, 0.9984, 0.3841], ["O", 0.941, 0.3274, 0.6601], ["O", 0.7692, 0.293, 0.3981], ["O", 0.7914, 0.9175, 0.3637], ["O", 0.667, 0.6624, 0.5536], ["O", 0.7017, 0.5154, 0.2776], ["B", 0.9098, 0.9628, 0.5234], ["O", 0.2036, 0.0124, 0.2495], ["B", 0.9836, 0.7166, 0.856], ["O", 0.4152, 0.5286, 0.5671], ["B", 0.1803, 0.7651, 0.3234], ["O", 0.3628, 0.1058, 0.3187], ["O", 0.352, 0.25, 0.2583], ["O", 0.7672, 0.8836, 0.5088], ["B", 0.5133, 0.4759, 0.3886], ["B", 0.9516, 0.1699, 0.2611], ["O", 0.0372, 0.2844, 0.8218], ["H", 0.9959, 0.8876, 0.2006], ["H", 0.5794, 0.0149, 0.2332], ["H", 0.5844, 0.1447, 0.2103], ["H", 0.0938, 0.1129, 0.2484], ["H", 0.9593, 0.6043, 0.9134], ["H", 0.5348, 0.6373, 0.8311], ["H", 0.003, 0.3391, 0.9041], ["H", 0.3404, 0.3915, 0.8388]]}, "structure_after_r2scan": {"lattice_angstrom": [[11.0, 0.0, 0.0], [-5.5, 9.526, 0.0], [0.0, 0.0, 27.362]], "sites_fractional": [["Mo", 0.1777, 0.6468, 0.068], ["S", 0.8444, 0.3132, 0.01], ["S", 0.8446, 0.3134, 0.1241], ["Mo", 0.3439, 0.9798, 0.0675], ["S", 0.0118, 0.6468, 0.0106], ["S", 0.01, 0.6465, 0.1246], ["Mo", 0.177, 0.1464, 0.0672], ["S", 0.844, 0.8133, 0.01], ["S", 0.8434, 0.8132, 0.1241], ["Mo", 0.3439, 0.4798, 0.0676], ["S", 0.0103, 0.1462, 0.0102], ["S", 0.0101, 0.146, 0.1242], ["Mo", 0.5106, 0.8133, 0.0676], ["S", 0.1779, 0.4809, 0.0108], ["S", 0.1771, 0.4793, 0.1249], ["Mo", 0.5106, 0.3133, 0.0676], ["S", 0.1775, 0.9798, 0.0102], ["S", 0.1771, 0.9799, 0.1244], ["Mo", 0.6772, 0.6467, 0.0671], ["S", 0.3441, 0.3135, 0.0103], ["S", 0.3433, 0.3126, 0.1244], ["Mo", 0.8437, 0.9797, 0.0672], ["S", 0.5101, 0.6465, 0.0104], ["S", 0.5109, 0.6466, 0.1245], ["Mo", 0.6777, 0.1468, 0.0673], ["S", 0.3438, 0.813, 0.0106], ["S", 0.3444, 0.8136, 0.125], ["Mo", 0.8441, 0.4797, 0.0672], ["S", 0.5104, 0.1466, 0.0105], ["S", 0.5111, 0.1465, 0.1245], ["Mo", 0.0105, 0.8134, 0.0673], ["S", 0.677, 0.4795, 0.0102], ["S", 0.6783, 0.4809, 0.1241], ["Mo", 0.0108, 0.3132, 0.0673], ["S", 0.6768, 0.9796, 0.0103], ["S", 0.6776, 0.9803, 0.1245], ["B", 0.087, 0.6659, 0.7212], ["O", 0.0324, 0.0175, 0.8046], ["B", 0.0981, 0.8944, 0.261], ["B", 0.8058, 0.2973, 0.2623], ["O", 0.1077, 0.3476, 0.4528], ["B", 0.2534, 0.9267, 0.8228], ["O", 0.1473, 0.7268, 0.4619], ["O", 0.9439, 0.7704, 0.8151], ["B", 0.0052, 0.8718, 0.579], ["B", 0.9602, 0.2148, 0.5599], ["O", 0.0131, 0.9837, 0.4848], ["O", 0.1103, 0.8837, 0.5473], ["O", 0.4221, 0.1353, 0.5669], ["O", 0.9844, 0.5315, 0.7113], ["O", 0.8687, 0.0729, 0.2972], ["O", 0.3037, 0.1401, 0.6966], ["B", 0.893, 0.998, 0.332], ["O", 0.5488, 0.4437, 0.5763], ["O", 0.0365, 0.4195, 0.3795], ["B", 0.5415, 0.5537, 0.5561], ["O", 0.2417, 0.6039, 0.5786], ["O", 0.1598, 0.824, 0.8536], ["O", 0.0677, 0.1981, 0.2434], ["B", 0.3793, 0.6373, 0.572], ["O", 0.8879, 0.2497, 0.2427], ["O", 0.0992, 0.6242, 0.3373], ["O", 0.8511, 0.1386, 0.7691], ["O", 0.4029, 0.0221, 0.4062], ["Ti", 0.5606, 0.2934, 0.5936], ["B", 0.9364, 0.8794, 0.795], ["O", 0.5237, 0.3356, 0.2232], ["O", 0.9976, 0.8241, 0.6258], ["O", 0.513, 0.201, 0.4676], ["O", 0.3664, 0.727, 0.4742], ["O", 0.5951, 0.7182, 0.7367], ["B", 0.4584, 0.6851, 0.7372], ["B", 0.338, 0.9887, 0.362], ["B", 0.7668, 0.3469, 0.3539], ["O", 0.3957, 0.4899, 0.4009], ["O", 0.2898, 0.8572, 0.3439], ["O", 0.375, 0.4803, 0.8063], ["B", 0.7869, 0.1014, 0.7247], ["O", 0.1964, 0.2113, 0.8509], ["B", 0.9962, 0.415, 0.7098], ["O", 0.2631, 0.0548, 0.8202], ["O", 0.3554, 0.5487, 0.727], ["B", 0.1102, 0.2666, 0.8608], ["B", 0.3549, 0.5369, 0.2563], ["O", 0.022, 0.0107, 0.3392], ["B", 0.8463, 0.3721, 0.5471], ["B", 0.2971, 0.1236, 0.2937], ["O", 0.4358, 0.029, 0.6936], ["O", 0.6485, 0.7307, 0.8221], ["O", 0.2887, 0.3088, 0.7445], ["O", 0.0351, 0.3687, 0.7499], ["Ti", 0.4484, 0.6652, 0.425], ["O", 0.5737, 0.5195, 0.3459], ["O", 0.0992, 0.7892, 0.2862], ["O", 0.7524, 0.4627, 0.358], ["O", 0.4086, 0.4663, 0.2363], ["O", 0.121, 0.3196, 0.9063], ["B", 0.7757, 0.163, 0.3966], ["B", 0.0208, 0.3255, 0.415], ["O", 0.499, 0.0616, 0.2567], ["B", 0.6769, 0.7556, 0.5018], ["B", 0.3373, 0.4445, 0.7584], ["O", 0.1814, 0.1288, 0.596], ["O", 0.3231, 0.8157, 0.6243], ["B", 0.6656, 0.9098, 0.3743], ["Ti", 0.0611, 0.83, 0.4688], ["B", 0.1256, 0.1806, 0.625], ["O", 0.5635, 0.9424, 0.6485], ["O", 0.4292, 0.7892, 0.7473], ["B", 0.6747, 0.4951, 0.3274], ["O", 0.9827, 0.8584, 0.2329], ["O", 0.2806, 0.0089, 0.4782], ["B", 0.5699, 0.3347, 0.4492], ["O", 0.6706, 0.0335, 0.3858], ["B", 0.9716, 0.2575, 0.7815], ["B", 0.4246, 0.353, 0.248], ["O", 0.9149, 0.9149, 0.5668], ["B", 0.2564, 0.2302, 0.7031], ["O", 0.74, 0.3424, 0.2305], ["O", 0.8818, 0.4782, 0.5149], ["O", 0.5394, 0.791, 0.3773], ["B", 0.6893, 0.7656, 0.7749], ["O", 0.1825, 0.6921, 0.7569], ["O", 0.7895, 0.2956, 0.3117], ["B", 0.4585, 0.8427, 0.6202], ["O", 0.0655, 0.8872, 0.4037], ["O", 0.0904, 0.7702, 0.6935], ["B", 0.6547, 0.3934, 0.2438], ["O", 0.9372, 0.3211, 0.554], ["O", 0.9065, 0.1891, 0.4108], ["O", 0.8865, 0.6759, 0.4791], ["B", 0.2488, 0.6985, 0.45], ["O", 0.5926, 0.6932, 0.4624], ["Ti", 0.1116, 0.1835, 0.4675], ["O", 0.24, 0.6286, 0.4054], ["B", 0.0572, 0.7531, 0.6446], ["O", 0.2608, 0.2323, 0.5061], ["B", 0.9419, 0.2181, 0.6557], ["O", 0.5297, 0.257, 0.6592], ["Ti", 0.2567, 0.0835, 0.538], ["B", 0.317, 0.7954, 0.7665], ["B", 0.5496, 0.012, 0.6875], ["O", 0.7274, 0.3141, 0.5747], ["B", 0.1279, 0.5598, 0.3737], ["O", 0.8601, 0.106, 0.6827], ["B", 0.8142, 0.5335, 0.4881], ["O", 0.681, 0.4492, 0.471], ["O", 0.9973, 0.1912, 0.6102], ["O", 0.9562, 0.13, 0.5241], ["O", 0.3117, 0.6117, 0.2723], ["O", 0.488, 0.7615, 0.5905], ["B", 0.2139, 0.6933, 0.6048], ["O", 0.082, 0.664, 0.6157], ["O", 0.1625, 0.236, 0.6709], ["O", 0.6513, 0.0678, 0.7226], ["O", 0.8279, 0.8525, 0.7643], ["O", 0.94, 0.675, 0.8917], ["B", 0.1627, 0.092, 0.8252], ["O", 0.5018, 0.3511, 0.4107], ["O", 0.3459, 0.9049, 0.7962], ["B", 0.4251, 0.1438, 0.6833], ["B", 0.3993, 0.0801, 0.4493], ["O", 0.1472, 0.1331, 0.409], ["B", 0.0771, 0.0069, 0.3848], ["O", 0.9716, 0.3499, 0.665], ["O", 0.7505, 0.2738, 0.396], ["O", 0.783, 0.9056, 0.3602], ["O", 0.6608, 0.6686, 0.5409], ["O", 0.6906, 0.497, 0.2778], ["B", 0.9057, 0.9675, 0.5206], ["O", 0.2049, 0.0333, 0.26], ["B", 0.0162, 0.7579, 0.8541], ["O", 0.4098, 0.5411, 0.5538], ["B", 0.1669, 0.7615, 0.3222], ["O", 0.3273, 0.0926, 0.3383], ["O", 0.3486, 0.2644, 0.284], ["O", 0.7696, 0.8952, 0.5002], ["B", 0.4924, 0.4553, 0.3866], ["B", 0.9435, 0.1735, 0.2625], ["O", 0.024, 0.2733, 0.8271], ["H", 0.9896, 0.9365, 0.2147], ["H", 0.4824, 0.9667, 0.2561], ["H", 0.5095, 0.0909, 0.2229], ["H", 0.1039, 0.142, 0.2573], ["H", 0.9952, 0.6729, 0.9187], ["H", 0.5531, 0.6538, 0.8256], ["H", 0.0608, 0.3588, 0.9111], ["H", 0.3603, 0.4009, 0.826]]}, "definitions": "The barrier for holes is the channel's valence edge less the insulator's, and that for electrons is the insulator's conduction edge less the channel's. By our own rule, the glass's valence edge passes over one filled level for every 20 anions, which in oxides usually puts it 0.2 to 0.7 eV under the highest, and with nitrogen can put it further. Its conduction edge passes over up to as many empty levels that are spread over fewer than ten atoms.", "run_times": ["r²SCAN and HSE06 on the channel in our DFT code, 2 runs (3 to 12 atoms): 8 to 30 s each on 16 vCPUs (AMD EPYC, Intel Xeon).", "melt, quench and vibrations of the glass with PET-MAD, 6 runs (130 atoms): 2,050 to 2,421 s each on 4 vCPUs (Intel Xeon).", "r²SCAN relaxation of the glass in our DFT code, 6 runs (130 atoms): 234 to 874 s each on 16 vCPUs (AMD EPYC).", "levels of the glass in our DFT code, once with HSE06 and twice with dielectric-dependent PBE0, 6 runs (130 atoms): 256 to 439 s each on 16 vCPUs (AMD EPYC).", "melt and quench of the film with PET-MAD, 16 runs (152 atoms): 2,511 to 3,055 s each on 4 vCPUs (AMD EPYC).", "relaxation of the sheet on the film with PET-MAD and D3, 16 runs (188 atoms): 616 to 870 s each on 4 vCPUs (AMD EPYC).", "r²SCAN+rVV10 relaxation of the stack in our DFT code, 16 runs (188 atoms): 75 to 127 s each on 16 vCPUs (AMD EPYC, Intel Xeon)."]}